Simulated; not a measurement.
{"formula": "Sr2PtSn", "space_group": "P2_1/m", "property": "band gap", "method": {"name": "HSE06, without phonons or spin–orbit coupling, but for the values that name the coupling", "program": "dft", "known_error": "In our tests HSE06 closed several narrow gaps, of up to 0.3 eV, and an optical one of 0.75 eV. A zero can also be false where the real crystal has a lower symmetry."}, "structure": {"cell": {"a": 5.884, "b": 4.883, "c": 8.98, "beta": 101.73}, "sites": [["Sr", "2e", 0.2093, 0.25, 0.4412], ["Sr", "2e", 0.7262, 0.25, 0.9149], ["Pt", "2e", 0.1725, 0.25, 0.7764], ["Sn", "2e", 0.6673, 0.25, 0.2692]], "relaxed_in": "r²SCAN", "starting_structure": "a calculated one from the Alexandria database"}, "values": {"band_gap_eV": 0.0, "band_gap_with_spin_orbit_eV": 0.0}, "ground_state": {"method": "r²SCAN", "program": "dft", "energy_above_hull_meV_per_atom": 72, "band_gap_eV": 0.0, "band_gap_with_spin_orbit_eV": 0.0, "magnetic_order": "none"}, "notes_on_the_results": {"notes": ["The valence and conduction bands overlap, by at least 0.37 eV.", "When HSE06 is made self-consistent with spin–orbit coupling, any gap is still under 0.05 eV."]}, "run_times": {"this_property": ["HSE06 single point with band energies (8 atoms, 64 k-points, bands at 8 k-points): 26 s on 16 vCPUs (AMD EPYC).", "HSE06+SOC single point with band energies (8 atoms, 64 k-points, bands at 2 k-points): 1.9 min on 32 vCPUs (AMD EPYC).", "Together these used 67 vCPU-minutes."]}}